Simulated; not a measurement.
{"formula": "LiAuGa2Te4", "space_group": "I-4", "property": "refractive index and optical absorption", "method": {"name": "r²SCAN+rVV10 by independent particles, moved to HSE06's gap, without excitons, local fields, phonons or spin–orbit coupling", "program": "dft", "known_error": "In our tests on 54 crystals with direct gaps over 1.2 eV, it missed the refractive index measured below the gap by 3% on average, while Abbe numbers were about a quarter too high, and absorption near the edge was often only half the measured."}, "notes": ["The onsets share the error of HSE06's gap. In our tests on 150 semiconductors to which it gave 1 to 4 eV, HSE06 missed the measured gap by 0.3 eV on average, and was up to about 1 eV too narrow in ionic ones.", "The remaining notes are on the crystal's structure and ground state.", "Without spin–orbit coupling, a narrow gap in r²SCAN+rVV10 of a compound of Sb, Te, Hg or Tl can be too wide as well as too narrow.", "With spin–orbit coupling a gap in r²SCAN+rVV10 is usually too narrow, so it needn't be nearer the real one than the gap without."], "caution": "Some of these results are doubtful; see the notes after them.", "structure": {"cell": {"a": 6.252, "c": 11.999}, "sites": [["Li", "2a", 0, 0, 0], ["Au", "2c", 0, 0.5, 0.25], ["Ga", "2b", 0, 0, 0.5], ["Ga", "2d", 0, 0.5, 0.75], ["Te", "8g", 0.2382, 0.252, 0.6237]], "relaxed_in": "r²SCAN+rVV10", "starting_structure": "a calculated one from the Open Quantum Materials Database"}, "values": {"refractive_index_at_long_wavelengths": 3.01, "electronic_permittivity": 9.08, "refractive_index_at_589_nm": 3.73, "refractive_index_at_589_nm_by_polarisation": {"across c": 3.73, "along c": 3.72}, "birefringence_at_long_wavelengths": 0.029, "birefringence_at_589_nm": 0.016, "abbe_number": null, "onset_of_direct_absorption_at_1_per_μm_eV": 1.58, "onset_above_band_gap_eV": 0.08, "onset_of_direct_absorption_at_10_per_μm_eV": 2.27, "direct_absorption_at_589_nm_per_μm": 5.9, "efficiency_of_an_ideal_solar_cell_0.5_μm_thick_by_direct_absorption_percent": 29.0}, "ground_state": {"method": "r²SCAN+rVV10", "program": "dft", "energy_above_hull_meV_per_atom": 24, "magnetic_order": "none"}, "notes_on_the_results": {"notes": ["Every transition is moved up by 0.44 eV, which makes the least direct gap 1.50 eV, as in HSE06. That is also its band gap.", "The transition across r²SCAN+rVV10's least direct gap, at Γ, is allowed: its Kane energy 2|p|²/m is 2.75 eV, as a mean over polarisations (0.00 across c and 8.3 along c). Another strong transition lies only 0.06 eV higher, and isn't counted.", "The polarisations' onsets lie close together: their spread, from where one reaches 1 per μm to where all do, is 0.06 eV.", "Up to 8 eV, the mean ε₂, smoothed by 0.1 eV, has peaks of 12 at 2.6 eV and 11 at 5.0 eV.", "Light of 589 nm lies above the direct gap, so the index there is the real part of a complex one, which we haven't tested and which can change fast with the wavelength. The mean index rises by 0.4704 from 656 to 486 nm, for an Abbe number of 5.8, which doesn't count, since the crystal absorbs at or near those wavelengths.", "Sunlight (AM1.5G) offers 29.1 mA/cm² above the band gap of 1.50 eV, of which a film 500 nm thick on a mirror, with no reflection at its front, absorbs 26.3. With only the radiative loss of a perfect absorber with that gap, a film's efficiency would be 29.0%.", "Spin–orbit coupling, which is left out, narrows the least direct gap by 0.25 eV, and may move the onsets by as much. The absorption at 589 nm could then be much stronger."]}, "run_times": {"this_property": ["HSE06 single point with band energies (8 atoms, 75 k-points, bands at 2 k-points): 31 s on 16 vCPUs (Intel Xeon).", "r²SCAN+rVV10 single point with independent-particle optics (8 atoms, 75 k-points, 98 bands, k·p interpolation between the k-points): 28 s on 4 vCPUs (AMD EPYC).", "r²SCAN+rVV10 single point with independent-particle optics (8 atoms, 75 k-points, 1 k-point for the optics, 14 empty bands): 29 s on 4 vCPUs (AMD EPYC).", "Together these used 12 vCPU-minutes."]}}